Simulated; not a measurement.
{"formula": "NaSc2PaO6", "space_group": "R3", "property": "refractive index and optical absorption", "method": {"name": "r²SCAN by independent particles, moved to HSE06's gap, without excitons, local fields, phonons or spin–orbit coupling", "program": "dft", "known_error": "In our tests on 54 crystals with direct gaps over 1.2 eV, it missed the refractive index measured below the gap by 3% on average, while Abbe numbers were about a quarter too high, and absorption near the edge was often only half the measured."}, "notes": ["If p, d or f levels of Pa form a band edge, spin–orbit coupling mixes them, which can brighten a weak or forbidden transition, though not one that parity forbids. r²SCAN misplaces the f levels of Pa, so the transitions from or to them are unreliable.", "The onsets share the error of HSE06's gap. In our three tests on gaps that end in an empty f level, HSE06 without spin–orbit coupling lay 0 to 1.1 eV above the measured optical gap.", "Coordinates of k are in the reciprocal axes of the conventional cell.", "The remaining notes are on the crystal's structure and ground state.", "Few compounds of Pa have been made, so a missing competing phase is likelier than usual.", "Where empty 5f levels set the gap, that in r²SCAN can be far narrower than a hybrid functional's, and we haven't tested it against measurement.", "With spin–orbit coupling a gap in r²SCAN is usually too narrow, so it needn't be nearer the real one than the gap without."], "caution": "Some of these results are doubtful; see the notes after them.", "values": {"refractive_index_at_long_wavelengths": 1.97, "electronic_permittivity": 3.87, "refractive_index_at_589_nm": 2.01, "refractive_index_at_589_nm_by_polarisation": {"across c": 2.02, "along c": 1.98}, "birefringence_at_long_wavelengths": 0.031, "birefringence_at_589_nm": 0.033, "abbe_number": 36, "onset_of_direct_absorption_at_1_per_μm_eV": 5.22, "onset_above_band_gap_eV": 0.01, "onset_of_direct_absorption_at_10_per_μm_eV": 5.71, "direct_absorption_at_589_nm_per_μm": 0, "efficiency_of_an_ideal_solar_cell_0.5_μm_thick_by_direct_absorption_percent": 0.0}, "structure": {"cell": {"a": 5.597, "c": 14.454}, "sites": [["Na", "3a", 0, 0, 0], ["Sc", "3a", 0, 0, 0.222], ["Sc", "3a", 0, 0, 0.7277], ["Pa", "3a", 0, 0, 0.514], ["O", "9b", 0.0395, 0.3428, 0.7958], ["O", "9b", 0.0887, 0.7262, 0.2867]], "relaxed_in": "r²SCAN", "starting_structure": "a calculated one from the Alexandria database"}, "ground_state": {"method": "r²SCAN", "program": "dft", "energy_above_hull_meV_per_atom": 89, "magnetic_order": "none"}, "notes_on_the_results": {"notes": ["Every transition is moved up by 1.49 eV, which makes the least direct gap 5.22 eV, as in HSE06. That is also its band gap, to within 0.02 eV.", "The transition across r²SCAN's least direct gap, at the zone-boundary point k = (0.5, 0, 0.5), is weak: its Kane energy 2|p|²/m is 0.07 eV, as a mean over polarisations (0.08 across c and 0.03 along c). No transition at that point up to 3.0 eV higher has a mean Kane energy of 1 eV.", "The polarisations' onsets lie close together: their spread, from where one reaches 1 per μm to where all do, is 0.03 eV.", "Up to 12 eV, the mean ε₂, smoothed by 0.1 eV, has peaks of 4.5 at 6.7 eV, 4.7 at 8.3 eV, 4.8 at 9.5 eV and 5.3 at 10.6 eV.", "Spin–orbit coupling, which is left out, narrows the least direct gap by 0.19 eV, and may move the onsets by as much."]}, "run_times": {"this_property": ["HSE06 single point with band energies (10 atoms, 50 k-points, bands at 3 k-points): 38 s on 16 vCPUs (Intel Xeon).", "r²SCAN single point with independent-particle optics (10 atoms, 5×5×5 k-mesh, 92 bands, k·p interpolation between the k-points): 38 s on 4 vCPUs (Intel Xeon).", "r²SCAN single point with independent-particle optics (10 atoms, 5×5×5 k-mesh, 1 k-point for the optics, 40 empty bands): 16 s on 4 vCPUs (Intel Xeon).", "Together these used 14 vCPU-minutes."]}}